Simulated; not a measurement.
{"formula": "YCr2S4", "space_group": "Imma", "property": "a calculation that gave no result", "of": {"calculation": "magnetocrystalline anisotropy", "settings": {"functional": "r2SCAN", "self-consistent": false}}, "method": {"name": "magnetocrystalline anisotropy, for the crystal as relaxed in r²SCAN", "program": "dft"}, "notes": ["The remaining notes are on the crystal's structure and ground state.", "r²SCAN can choose the wrong magnetic order, or give one to a crystal that really has none."], "caution": "The crystal's structure or ground state is in some doubt; see the notes after the results.", "structure": {"cell": {"a": 7.277, "b": 7.771, "c": 10.101}, "sites": [["Y", "4a", 0, 0, 0], ["Cr", "4b", 0, 0, 0.5], ["Cr", "4c", 0.25, 0.25, 0.25], ["S", "8h", 0, 0.0375, 0.2633], ["S", "8i", 0.2416, 0.25, 0.4929]], "relaxed_in": "r²SCAN", "starting_structure": "a calculated one from the Materials Project"}, "ground_state": {"method": "r²SCAN", "program": "dft", "energy_above_hull_meV_per_atom": 54, "magnetic_order": "antiferromagnetic"}, "notes_on_the_results": {"notes": ["The anisotropy is not settled, since the spins' response to spin–orbit coupling comes out unstable. An unstable response may be the method's fault, or the calculated collinear order may be no minimum.", "The remaining notes are on the crystal's structure and ground state.", "In its magnetic order, a distortion shifts atoms by up to 0.04 Å, which is averaged out in the structure that is given.", "Without a U, the gap in r²SCAN of a compound with moments on an open d shell can be several times too narrow."]}, "run_times": {"this_calculation": ["r²SCAN single point with force-theorem magnetic anisotropy, stopped by an error, 3 runs (28 atoms, 36 k-points, spin-polarised): 1.8 to 3.1 min each on 16 vCPUs (AMD EPYC), summing to 7.0 min."]}}